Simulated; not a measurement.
{"formula": "C6H10ClNO", "space_group": "C2/c", "property": "electric field gradients and quadrupole couplings", "method": {"name": "r²SCAN+rVV10", "program": "dft", "known_error": "In our tests on 74 crystals, 83 quadrupole couplings of various elements lay typically 10% from the measured ones, and within 25% four times in five, though small ones can be far off."}, "notes": ["The gradients are for atoms at rest. Vzz is the tensor's principal value of largest size. A coupling is the size of eQVzz/h, for the isotope's tabulated quadrupole moment Q (Stone, IAEA, INDC(NDS)-0833, 2021). A site's number counts its element's sites in the structure's order.", "Our tests had no ²H, and no ¹⁴N in a molecule. Where water or a CH₃, NH₃ or NH₄ group turns, a measured coupling is an average, and can be far smaller.", "The remaining notes are on the crystal's structure and ground state.", "In a crystal of molecules, the gap in r²SCAN+rVV10 was typically 35 to 45% narrower than by G₀W₀ in our tests."], "caution": "Some of these results are doubtful; see the notes after them.", "values": {"sites": {"C1": {"Vzz_1e21_V_per_m2": 0.68, "asymmetry": 0.93}, "C2": {"Vzz_1e21_V_per_m2": 0.61, "asymmetry": 0.89}, "C3": {"Vzz_1e21_V_per_m2": 3.05, "asymmetry": 0.17}, "C4": {"Vzz_1e21_V_per_m2": 1.06, "asymmetry": 0.4}, "C5": {"Vzz_1e21_V_per_m2": 4.82, "asymmetry": 0.36}, "C6": {"Vzz_1e21_V_per_m2": 3.39, "asymmetry": 0.27}, "H1": {"Vzz_1e21_V_per_m2": 2.71, "asymmetry": 0.03, "isotope": "2H", "quadrupole_coupling_size_MHz": 0.188, "highest_NQR_line_MHz": 0.142}, "H2": {"Vzz_1e21_V_per_m2": 2.68, "asymmetry": 0.06, "isotope": "2H", "quadrupole_coupling_size_MHz": 0.185, "highest_NQR_line_MHz": 0.142}, "H3": {"Vzz_1e21_V_per_m2": 2.71, "asymmetry": 0.03, "isotope": "2H", "quadrupole_coupling_size_MHz": 0.187, "highest_NQR_line_MHz": 0.142}, "H4": {"Vzz_1e21_V_per_m2": 2.76, "asymmetry": 0.04, "isotope": "2H", "quadrupole_coupling_size_MHz": 0.19, "highest_NQR_line_MHz": 0.145}, "H5": {"Vzz_1e21_V_per_m2": 2.73, "asymmetry": 0.07, "isotope": "2H", "quadrupole_coupling_size_MHz": 0.189, "highest_NQR_line_MHz": 0.145}, "H6": {"Vzz_1e21_V_per_m2": 2.73, "asymmetry": 0.04, "isotope": "2H", "quadrupole_coupling_size_MHz": 0.188, "highest_NQR_line_MHz": 0.143}, "H7": {"Vzz_1e21_V_per_m2": 2.69, "asymmetry": 0.02, "isotope": "2H", "quadrupole_coupling_size_MHz": 0.186, "highest_NQR_line_MHz": 0.141}, "H8": {"Vzz_1e21_V_per_m2": 2.52, "asymmetry": 0.03, "isotope": "2H", "quadrupole_coupling_size_MHz": 0.174, "highest_NQR_line_MHz": 0.132}, "H9": {"Vzz_1e21_V_per_m2": 2.72, "asymmetry": 0.03, "isotope": "2H", "quadrupole_coupling_size_MHz": 0.188, "highest_NQR_line_MHz": 0.142}, "H10": {"Vzz_1e21_V_per_m2": 2.7, "asymmetry": 0.22, "isotope": "2H", "quadrupole_coupling_size_MHz": 0.186, "highest_NQR_line_MHz": 0.15}, "O": {"Vzz_1e21_V_per_m2": -14.0, "asymmetry": 0.46, "isotope": "17O", "quadrupole_coupling_size_MHz": 8.69, "highest_NQR_line_MHz": 2.51}, "N": {"Vzz_1e21_V_per_m2": -6.46, "asymmetry": 0.53, "isotope": "14N", "quadrupole_coupling_size_MHz": 3.19, "highest_NQR_line_MHz": 2.82}, "Cl": {"Vzz_1e21_V_per_m2": 34.6, "asymmetry": 0.03, "Vzz_axis": "towards a neighbouring C", "isotope": "35Cl", "quadrupole_coupling_size_MHz": 68.3, "highest_NQR_line_MHz": 34.2}}}, "structure": {"cell": {"a": 18.074, "b": 7.19, "c": 10.82, "beta": 102.02}, "sites": [["C", "8f", 0.0893, 0.2347, 0.3792], ["C", "8f", 0.1104, 0.0306, 0.4022], ["C", "8f", 0.1073, 0.038, 0.0342], ["C", "8f", 0.1403, 0.3742, 0.4624], ["C", "8f", 0.1471, 0.3608, 0.6046], ["C", "8f", 0.1909, 0.1942, 0.6691], ["H", "8f", 0.031, 0.2564, 0.3902], ["H", "8f", 0.0544, 0.0049, 0.56], ["H", "8f", 0.0714, 0.0543, 0.8338], ["H", "8f", 0.0899, 0.2697, 0.281], ["H", "8f", 0.1088, 0.1898, 0.0365], ["H", "8f", 0.1208, 0.5147, 0.4333], ["H", "8f", 0.1672, 0.0038, 0.3856], ["H", "8f", 0.1761, 0.483, 0.6508], ["H", "8f", 0.1981, 0.3643, 0.4464], ["H", "8f", 0.2053, 0.0802, 0.1794], ["O", "8f", 0.247, 0.2221, 0.7556], ["N", "8f", 0.1711, 0.0221, 0.6314], ["Cl", "8f", 0.0548, 0.3663, 0.6474]], "relaxed_in": "r²SCAN+rVV10", "starting_structure": "a measured one from the Crystallography Open Database"}, "ground_state": {"method": "r²SCAN+rVV10", "program": "dft", "energy_above_hull_meV_per_atom": 181, "magnetic_order": "none"}, "notes_on_the_results": {"notes": ["Among the atoms of Cl, Vzz lies along 2 different directions.", "By Löwdin's projections, Cl's p orbital along the axis of Vzz holds 1.30 electrons, and the two across it 1.96 each on average. These counts move charge from anions to cations, so they compare only between sites with like neighbours, and to about 0.03 electron. In our tests such counts followed large changes of a gradient, but not always those of about 10%.", "Where the asymmetry is near 1, Vzz's sign and axis say little.", "The remaining notes are on the crystal's structure and ground state.", "Its volume ends 8% smaller than in the measured structure from which it began. The calculation leaves out thermal and zero-point expansion."]}, "run_times": {"this_property": ["r²SCAN+rVV10 single point with electric field gradients (76 atoms, 72 k-points): 26 s on 16 vCPUs (Intel Xeon).", "r²SCAN+rVV10 single point (76 atoms, 72 k-points): 40 s on 16 vCPUs (AMD EPYC).", "Together these used 18 vCPU-minutes."]}}